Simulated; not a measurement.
{"formula": "Sn3GeO8", "space_group": "Immm", "property": "Seebeck coefficient against doping and temperature", "of": {"carriers": "holes"}, "method": {"name": "Boltzmann equation at a constant relaxation time, on r²SCAN's bands with spin–orbit coupling", "program": "The DFT code and BoltzTraP2 26.3.1"}, "notes": ["BoltzTraP2 interpolated the bands from 113 k-points that symmetry leaves distinct, and misses further points near the edges by about 1 meV.", "Each mass is that of one parabolic band with as many holes and the same conductivity or Seebeck coefficient.", "The values without an axis are for grains of all orientations side by side.", "While one sign of carrier conducts, the coefficient depends on how the relaxation time changes with energy, and not on its length. The second set of values has scattering in proportion to the density of states, which in doped crystals missed measurements by more, nearly always falling short, and sometimes had the wrong sign.", "The highest power factor is sought among the dopings of 10¹⁷ to 10²¹ per cm³ that give the coefficient the carriers' own sign, and leave the Fermi level within 0.5 eV of the gap.", "Doping only moves the Fermi level in the static crystal's bands, which is crude at 10²¹ per cm³. Phonon drag and polarons are left out, and whether the crystal can be so doped or so heated isn't calculated.", "The remaining notes are on the crystal's structure and ground state.", "The gap of an oxide of Zn, Cd, In or tetravalent Sn in r²SCAN is often half the real one."], "caution": "Some of these results are doubtful; see the notes after them.", "structure": {"cell": {"a": 6.239, "b": 6.609, "c": 6.627}, "sites": [["Sn", "2a", 0, 0, 0], ["Sn", "4f", 0.2494, 0.5, 0], ["Ge", "2b", 0, 0.5, 0.5], ["O", "4g", 0, 0.3028, 0], ["O", "4h", 0, 0.2028, 0.5], ["O", "8m", 0.2675, 0, 0.1874]], "relaxed_in": "r²SCAN", "starting_structure": "an ordered model of a disordered alloy, made by putting other elements into a structure from the Materials Project or the Crystallography Open Database and relaxing it with the learned potential PET-OMat"}, "values": {"net_doping_per_cm3": [1e+18, 1e+19, 1e+20, 1e+21], "seebeck_coefficient_microvolt_per_K": {"300 K": [544, 347, 164, 50], "600 K": [641, 443, 251, 98], "900 K": [701, 503, 308, 138]}, "seebeck_coefficient_with_scattering_by_density_of_states_microvolt_per_K": {"300 K": [487, 292, 117, 17], "600 K": [579, 381, 191, 43], "900 K": [632, 434, 240, 71]}, "seebeck_coefficient_by_axis_microvolt_per_K": {"a": {"300 K": [544, 348, 165, 56], "600 K": [645, 448, 256, 107], "900 K": [709, 511, 317, 147]}, "b": {"300 K": [544, 347, 164, 48], "600 K": [639, 441, 248, 93], "900 K": [696, 498, 303, 132]}, "c": {"300 K": [544, 347, 164, 49], "600 K": [639, 442, 249, 95], "900 K": [699, 501, 306, 136]}}, "conductivity_over_relaxation_time_1e18_per_ohm_m_s": {"300 K": [0.018, 0.18, 1.8, 14], "600 K": [0.016, 0.16, 1.6, 13], "900 K": [0.014, 0.14, 1.4, 12]}, "conductivity_over_relaxation_time_by_axis_1e18_per_ohm_m_s": {"a": {"300 K": [0.014, 0.14, 1.4, 11], "600 K": [0.013, 0.13, 1.3, 11], "900 K": [0.012, 0.12, 1.2, 10]}, "b": {"300 K": [0.021, 0.21, 2.0, 16], "600 K": [0.019, 0.19, 1.8, 15], "900 K": [0.016, 0.16, 1.6, 13]}, "c": {"300 K": [0.019, 0.19, 1.9, 15], "600 K": [0.017, 0.17, 1.7, 14], "900 K": [0.015, 0.15, 1.5, 13]}}, "undoped_seebeck_coefficient_microvolt_per_K": {"900 K": -805}, "undoped_seebeck_coefficient_with_scattering_by_density_of_states_microvolt_per_K": {"900 K": -1006}, "undoped_seebeck_coefficient_by_axis_microvolt_per_K": {"a": {"900 K": -874}, "b": {"900 K": -765}, "c": {"900 K": -767}}, "undoped_conductivity_over_relaxation_time_1e18_per_ohm_m_s": {"900 K": 8.7e-05}, "undoped_conductivity_over_relaxation_time_by_axis_1e18_per_ohm_m_s": {"a": {"900 K": 9.5e-05}, "b": {"900 K": 8.5e-05}, "c": {"900 K": 8e-05}}, "undoped_carriers_of_each_sign_per_cm3": {"900 K": 680000000000000.0}, "fermi_level_below_the_valence_band_top_eV": {"300 K": [-0.1, -0.04, 0.04, 0.21], "600 K": [-0.26, -0.14, -0.01, 0.19], "900 K": [-0.44, -0.26, -0.08, 0.16]}, "conductivity_mass_in_electron_masses": {"300 K": [1.6, 1.6, 1.6, 2.0], "600 K": [1.7, 1.7, 1.8, 2.1], "900 K": [2.0, 2.0, 2.0, 2.3]}, "seebeck_mass_in_electron_masses": {"300 K": [1.5, 1.5, 1.5, 1.7], "600 K": [1.6, 1.6, 1.6, 1.8], "900 K": [1.7, 1.7, 1.7, 1.8]}, "highest_power_factor_over_relaxation_time_1e10_W_per_m_K2_s": {"300 K": 4.8, "600 K": 13, "900 K": 23}, "doping_at_that_power_factor_per_cm3": {"300 K": 2e+20, "600 K": 5e+20, "900 K": 9e+20}, "seebeck_coefficient_at_that_power_factor_microvolt_per_K": {"300 K": 136, "600 K": 135, "900 K": 142}, "gap_of_these_bands_eV": 1.78}, "ground_state": {"method": "r²SCAN", "program": "dft", "energy_above_hull_meV_per_atom": 35, "magnetic_order": "none"}, "notes_on_the_results": {"notes": ["The bands have a gap of 1.78 eV, against a gap of 1.77 eV without spin–orbit coupling.", "Within 0.3 eV of their top, the valence bands have maxima at Γ (one valley).", "The undoped values hang on the gap, and the coefficient above all on the assumption that electrons and holes have the same relaxation time. At 900 K they hold only for a perfect crystal, since a real one's defects can outnumber so few carriers. At 900 K the coefficient can be tens of μV/K off, since the sums count no state over 18 kT from the Fermi level. At 300 and 600 K the gap is too wide for the sums to give them."], "on_the_method": {"known_error": "In our only tests with gaps over 1 eV in r²SCAN, on three oxides and TiCoSb, whose gaps reach 2.2 eV, it fell short of all 14 measured coefficients, typically by a third."}}, "run_times": {"this_property": ["r²SCAN+SOC single point with band energies, 3 runs (12 atoms, 4×4×4 k-mesh): from 10 s (bands at 51 k-points) to 13 s (bands at 49 k-points) on 16 vCPUs (AMD EPYC), summing to 33 s.", "r²SCAN+SOC single point with band energies (12 atoms, 4×4×4 k-mesh, bands at 4 k-points): 10 s on 4 vCPUs (AMD EPYC).", "BoltzTraP2, band interpolation and Boltzmann transport (12 atoms, 8 bands, 113 irreducible k-points): 12 s on 4 vCPUs (Intel Xeon).", "BoltzTraP2, band interpolation and search for valleys (12 atoms, 8 bands, 113 irreducible k-points): 7 s on 4 vCPUs (Intel Xeon).", "Together these used 11 vCPU-minutes."]}}